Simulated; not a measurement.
{"formula": "Ag2BeSiSe4", "space_group": "I-4", "property": "relaxed structure and formation energy", "method": {"name": "r²SCAN", "program": "dft", "known_error": "On compounds other than oxides and halides in our tests, it missed measured formation enthalpies by 0.06 eV per atom and volumes by 1.6% on average. Its competing phases and elements may have used any of our builds. Put on one zero, their energies agreed within 0.13 meV per atom in nine of ten, but about one magnetic run in fifty ended in another state."}, "notes": ["A learned potential took the relaxation's first steps, and DFT finished it. No distortion of lower symmetry was looked for, except any that an order of spins or orbitals brings, so the crystal may be unstable against one.", "The hull is built from a list of measured and predicted phases of these elements, in the same method. Most of those were relaxed by a learned potential and then loosely by DFT, which in a few left the potential's cell as it was.", "In our tests the cohesive energies of 22 transition metals missed by 0.4 eV per atom on average, and a compound carries its elements' errors in proportion.", "A label such as Ag1 counts that element's sites, in the structure's order.", "The formation energy is relative to fcc Ag, hcp Be, diamond Si and trigonal Se.", "Our list of phases has no other structure of this formula, so none was compared.", "r²SCAN puts Cu's and Ag's filled d levels too high, so such a compound's gap is typically 0.6 to 1.1 eV too narrow, and can close."], "values": {"formation_energy_eV_per_atom": -0.483, "energy_above_hull_meV_per_atom": 17, "cohesive_energy_eV_per_atom": 3.52, "band_gap_eV": 1.89, "gap_is_direct": true, "least_direct_gap_eV": 1.89, "density_g_per_cm3": 5.29, "volume_Å3_per_atom": 22.34, "magnetic_order": "none", "dimensions_of_bonding": 3, "is_polar": false, "nearest_neighbours_Å": {"Be–Se": 2.24, "Si–Se": 2.29, "Ag–Se": 2.65}, "neighbours": {"Ag1": "4 Se at 2.65 Å [AgSe₄ tetrahedron, angles 103 to 124°]", "Ag2": "4 Se at 2.67 Å [AgSe₄ tetrahedron, angles 104 to 121°]", "Be": "4 Se at 2.24 Å [BeSe₄ tetrahedron]", "Si": "4 Se at 2.29 Å [SiSe₄ tetrahedron]", "Se": "1 Be at 2.24 Å, 1 Si at 2.29 Å and 2 Ag at 2.65 and 2.67 Å"}, "shortest_distances_of_other_pairs_Å": {"Ag–Ag": 3.91, "Ag–Be": 3.91, "Ag–Si": 3.91, "Be–Si": 3.91}, "lowest_mixture_of_other_formulas": [{"formula": "Ag8SiSe6", "space_group": "Pmn2_1", "share_of_atoms": 0.469, "formation_energy_eV_per_atom": -0.249, "structure_is_from": "Alexandria"}, {"formula": "SiSe2", "space_group": "P2_1/c", "share_of_atoms": 0.281, "formation_energy_eV_per_atom": -0.526, "structure_is_by_analogy": true}, {"formula": "BeSe", "space_group": "F-43m", "share_of_atoms": 0.25, "formation_energy_eV_per_atom": -0.939, "structure_is_from": "the Materials Project"}], "energy_above_that_mixture_meV_per_atom": 17}, "structure": {"cell": {"a": 5.907, "c": 10.243}, "sites": [["Ag", "2a", 0, 0, 0], ["Ag", "2c", 0, 0.5, 0.25], ["Be", "2b", 0, 0, 0.5], ["Si", "2d", 0, 0.5, 0.75], ["Se", "8g", 0.1946, 0.2484, 0.6219]], "relaxed_in": "r²SCAN", "before_relaxation": {"source": "a calculated one from the Alexandria database", "space_group": "I-4", "cell": {"a": 5.932, "c": 10.405}, "sites": [["Ag", "2a", 0, 0, 0], ["Ag", "2c", 0, 0.5, 0.25], ["Be", "2b", 0, 0, 0.5], ["Si", "2d", 0, 0.5, 0.75], ["Se", "8g", 0.1953, 0.2472, 0.6214]]}}, "notes_on_the_results": {"notes": ["Through its 4 Se, each Ag shares corners with 4 Ag (Ag–Se–Ag 95°), 4 Be and 4 Si. Through its 4 Se, Be shares corners with 8 Ag and 4 Si. Through its 4 Se, Si shares corners with 8 Ag and 4 Be.", "The SiSe₂ in the mixture lies 9 meV per atom below a measured form, which is in space group Ibam (COD 2107125).", "No moments survive from a start with parallel spins.", "The band gap is direct, at Γ."]}, "run_times": {"relaxation_and_ground_state": ["The learned potential PET-MAD, first guess at the structure, which DFT may not use (8 atoms): 8 s on 4 vCPUs (AMD EPYC).", "r²SCAN single point, 2 runs (8 atoms): 7 s (245 k-points) and 10 s (4×4×4 k-mesh, spin-polarised) on 4 vCPUs.", "r²SCAN relaxation (8 atoms, 4×4×4 k-mesh, 4 steps): 9 s on 4 vCPUs (Intel Xeon Platinum 8488C).", "r²SCAN single point with band energies, 2 runs (8 atoms, 4×4×4 k-mesh): 6 s (bands at 13 k-points) and 13 s (bands at 62 k-points) on 4 vCPUs.", "Together these used 3.5 vCPU-minutes."]}}